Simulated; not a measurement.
{"formula": "Fe7Co2", "space_group": "P-3m1", "property": "vacancy", "of": {"defect": "Fe vacancy", "site": ["Fe", "1a", 0, 0, 0], "charge": 0}, "method": {"name": "r²SCAN supercell, relaxed in a fixed cell", "program": "dft", "known_error": "In 25 pure metals the vacancy's energy was 0.3 eV from the measured one on average and up to 1.1 eV off; no alloy or metallic compound was checked, and of magnetic compounds only two oxides, whose O vacancies were 0.3 and 0.9 eV too high."}, "notes": ["It is in a ferromagnetic supercell of 81 atoms that repeats every 10.2 Å.", "In the compound the chemical potential of Fe is at most its element's, and wherever it is lower, the vacancy costs less by as much.", "An element's sites are numbered in the order in which the structure lists them.", "The remaining notes are on the crystal's structure and ground state.", "r²SCAN puts the magnetic metals Cr, Fe and Co too low in energy beside many of their compounds, so one that has been made can seem unstable, most of all where that element is among its competing phases.", "r²SCAN can give a metal moments that are too large, or that the real one lacks, and can choose the wrong order."], "values": {"formation_energy_with_its_atom_put_in_its_element_eV": 1.63, "the_same_with_no_atom_moved_eV": 1.97, "element_as": "ferromagnetic bcc Fe (space group Im-3m)", "change_of_net_moment_muB": -1.5}, "structure": {"cell": {"a": 4.012, "c": 7.4}, "sites": [["Fe", "1a", 0, 0, 0], ["Fe", "2c", 0, 0, 0.3305], ["Fe", "2d", "1/3", "2/3", 0.1106], ["Fe", "2d", "1/3", "2/3", 0.4495], ["Co", "2d", "1/3", "2/3", 0.778]], "relaxed_in": "r²SCAN", "starting_structure": "a calculated one from the Open Quantum Materials Database"}, "ground_state": {"method": "r²SCAN", "program": "dft", "energy_above_hull_meV_per_atom": 11, "magnetic_order": "ferromagnetic"}, "notes_on_the_results": {"notes": ["Of the sites that DFT relaxed, the cheapest is Fe1.", "Relaxing moves the nearest atoms: 8 Fe by 0.09 Å inwards; 6 Co by 0.03 Å outwards.", "A learned potential (PET-OMat) gave DFT its first guesses, and found no other low minimum by pushing the atoms around this vacancy. Also relaxed: Fe4, 0.35 eV higher (its largest move is Fe's 0.13 Å); Fe3, 0.96 eV higher (its largest move is Fe's 0.17 Å); Fe2, 1.01 eV higher (its largest move is Fe's 0.18 Å). That comparison is only on the relaxation's coarser k-points."]}, "run_times": {"this_property": ["The learned potential PET-OMat, relaxations of a supercell with a vacancy (80 atoms, 4 defect positions): 55 s on 16 vCPUs (AMD EPYC).", "r²SCAN relaxation in a fixed cell, 5 runs (3×3×3 k-mesh, spin-polarised): from 75 s (81 atoms, 4 steps) to 3.3 min (80 atoms, 5 steps) on 16 vCPUs (Intel Xeon), summing to 11 min.", "r²SCAN single point (9 atoms, 1,575 k-points, spin-polarised): 7 s on one H100 GPU.", "r²SCAN single point (9 atoms, 243 k-points, spin-polarised): 11 s on 4 vCPUs (Intel Xeon Platinum 8488C).", "r²SCAN single point, 5 runs (80 atoms, spin-polarised): from 66 s (3×3×3 k-mesh) to 4.2 min (175 k-points) on 16 vCPUs (Intel Xeon), summing to 11 min.", "Together these used 6.1 vCPU-hours and 7 s of an H100.", "Its runs, timed or not, include those on the perfect crystal, but not any shared ones behind its element's energy."]}}